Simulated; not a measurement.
{"title": "Selective deposition: H₂ [hydrogen] on what MoOCl₄ [tetrachlorooxomolybdenum] leaves on amorphous MoO₃ with 4.1 OH per nm² (a model of molybdenum's native oxide)", "notation": "A star marks what is bound to the surface. Where an atom is called the face's, it may be the fragment's.", "series": [{"series": "Selective deposition: H₂ [hydrogen] on what MoOCl₄ [tetrachlorooxomolybdenum] leaves on each surface", "what_changes": "the surface"}, {"series": "Selective deposition: H₂ [hydrogen] on what each precursor leaves on amorphous MoO₃ with 4.1 OH per nm² (a model of molybdenum's native oxide)", "what_changes": "the precursor"}, {"series": "Selective deposition: each co-reactant on what MoOCl₄ [tetrachlorooxomolybdenum] leaves on amorphous MoO₃ with 4.1 OH per nm² (a model of molybdenum's native oxide)", "what_changes": "the co-reactant"}], "method": {"slab": "The slab is a free film of fixed area, which a learned potential quenched from the melt, gave three split water molecules on top, and annealed. r²SCAN+rVV10 then relaxed it, and found no lower form in three anneals of 2 ps from 600 K. Its lower part is held, and its back is bare. It carries the product of the fastest first reaction that was found, MoOCl₄ → MoOCl₃* + Cl*. For this record DFT relaxed all but the 43 held atoms of the slab's 111 (Mo₂₅H₆O₇₆Cl₄), in a periodic cell of 13.00 by 13.00 Å at 120° (1.46 nm²) that is 30 Å high.", "dft": "Plane-wave PAW DFT, with a cutoff of 540 eV (around which the plane waves fade out), the Γ point alone, Gaussian smearing of 0.01 eV and a dipole correction. Each gas is one molecule in a box, at the same cutoff. Structures were converged on r²SCAN+rVV10's own forces, to 0.03 eV/Å unless a doubt says otherwise, by our optimiser, in which a learned potential only chooses the next point. Each energy is then a single point with a search for lower electronic states, magnetic ones included. The values in HSE06-D3(BJ), optB88-vdW, rev-vdW-DF2 and ωB97M-V are such single points on r²SCAN+rVV10's structures, and not those methods' own minima or saddles. ωB97M-V was run only where r²SCAN+rVV10 gives the slab a gap of over 1.2 eV in all the states concerned.", "search_for_poses": "The bound state is the lowest unreacted one that the searches for reactions met, so only places near the reacting sites were tried.", "search_for_reactions": "The sorts of reaction were chosen by rule, from the molecule's groups and the face's sites. Each was searched with the potential PET-MAD (PET-MAD-S 1.6, learned from r²SCAN without spin), with D3(BJ) added, from many docked starts at a few sites of each kind, by climbing from half-made bonds and by driving them. A second search with a learned potential proposed further paths. DFT followed the likeliest paths of the likeliest sorts, going by their tops and by how firmly their products are held. A product is its own path's, and a lower one may lie at another site. A saddle has a negative curvature in DFT, and was followed down on both sides. No barrier was searched for between the gas, the bound state and a path's own start. A lower path, or another reaction altogether, may exist.", "warnings": "The optimiser's points go through the program's interface for dynamics, which can warn of a trajectory's energy whenever the search jumps to an unrelated structure. A real change of electronic state at a given structure shows against its single point, and is then listed as a doubt.", "states": "All of these are r²SCAN+rVV10's, unless a key names another method. An atom's number is its place in the cell, and a bonded neighbour is any atom within about 1.3 times the sum of the covalent radii, which at a saddle can be a mere contact. Energies count from the surface before the step, with any arriving gas far away. An imaginary wavenumber is from DFT's curvature along a direction that the optimiser's model gave, so its size is a lower limit. A slab's gap and edges are those of the whole thin slab at its k-points, surface states and underside included, so they aren't the material's own. Where a molecule has no bound empty level, its LUMO is a state of its box. The dipole is the whole cell's, and is positive where its positive end is on top. Lists of vibrations hold the other atoms still, and so can give a smaller imaginary one. Positions are those of the molecule and the atoms that hold it, with the vacuum along +z."}, "known_errors": ["This method's transition states missed our check against measurements: r²SCAN+rVV10 put 18 of 19, mostly of small molecules on silicon and metals, lower against the gas than experiments do, and was off by 0.38 eV on average (76% of their mean size, or 3.7 decades in a rate at 250 °C), and rev-vdW-DF2 by 0.30 eV (59%). A second check judged r²SCAN+rVV10's mean errors by pass marks that we fixed beforehand. Its measurements are mostly of small molecules, and its desorptions mostly of weakly bound ones, near 200 K. The 55 free-energy barriers to desorption from metals were 22% off, mostly too high, which passes, but is no better than guessing one value for all (rev-vdW-DF2 was 30% off, mostly too low, and misses). Without Au and Ag r²SCAN+rVV10's error is 32%, which would miss. The 31 on bare oxides and graphite were 18% off, which passes (rev-vdW-DF2 was 29% off, and misses). The 20 prefactors of desorption were 1.5 decades off, mostly too high, which only just passes, but is no better than guessing one value for all. The 16 free-energy barriers to a first reaction on metals were 26% off, mostly too low, which misses (rev-vdW-DF2 was 26% off, mostly too low, and misses). The 14 free-energy barriers to a layer's decomposition on metals were 51% off, mostly too high, which misses, and is no better than guessing one value for all (rev-vdW-DF2 was 50% off, and misses). The worst was four times too high, in a perfect layer that left its fragments no free site, and 3 more layers gave no value. The 10 chances that a precursor reacts at a collision were 4.2 decades off, too high in 8, which misses, and is no better than guessing one value for all (rev-vdW-DF2 was 4.0 decades off, too high in 8, and misses). About half of those references are our estimates from the dose that saturates a face, whereas the calculation is for its best site. The 12 chances that H₂ or CH₄ reacts at a collision with a metal were 1.6 decades off, too high in 12, which passes (rev-vdW-DF2 was 1.0 decades off, too high in 10, and passes). The 43 full layers' densities were 27% off, which misses. On metals the outcome was right for 42 of 43 molecules that react on heating, and 18 of 27 that leave whole, which misses. Another 5 of its slowest cases hadn't ended. No rate was checked for a precursor of Mo, Ru or Hf, on a native oxide, or for any precursor on a layer.", "In r²SCAN+rVV10, 39 bound states moved by 0.02 eV on average (1% of the binding), and by 0.2 eV at most. The tops of 34 fastest reactions moved by 0.11 eV (11% of the barrier): four were lower by 0.1 to 0.5 eV, and three were higher, the worst by 0.8 and 1.2 eV. Once a slower reaction's top fell by 0.5 eV, which made it the fastest. Both searches share their potentials and their rules for sites, so they can miss the same path.", "Outside the rates, energies are electronic ones, extrapolated to no smearing, with no zero-point, thermal or entropy terms and no spin–orbit coupling. They hold for this slab and coverage, and the slab's size wasn't varied for this case.", "The face is one ideal slab, without steps, defects or impurities other than any that its description names, and it carries one such molecule in each cell.", "These are calculated steps on ideal slabs, and no forecast of whether or where a film grows, even where the methods agree. A rule that we built on such steps called 22 of 50 published cases of selective deposition rightly (44%), where always saying “no selectivity” gets 25."], "doubts": ["This is one patch of 1.5 nm² of one glass, whose sites differ from each other and from other patches'. It has a hollow about 5 Å deep. All of its Mo is Mo(VI), where a real native oxide has lower oxides and the metal beneath it, which can take or give electrons.", "The fragment is taken as given. By r²SCAN+rVV10 at 250 °C and 10 Pa it forms at 10^1.1 s⁻¹ for each site, and falls back at 10^5.9 s⁻¹. That first reaction has doubts of its own.", "Some of these results are doubtful; see the notes after them."], "binding": {"value": {"quantity": "adsorption energy, which is negative where it binds. With its sign turned it's the barrier to desorption, if none lies in the way of adsorption", "eV": {"r²SCAN+rVV10": -0.02, "HSE06-D3(BJ)": -0.04, "optB88-vdW": -0.03, "rev-vdW-DF2": -0.03, "ωB97M-V": -0.03}, "agreement": "The slab's 5 methods with dispersion agree on the sign, and span 0.02 eV."}, "held_by": "no bond or hydrogen bond, going by distances", "shortest_distances_Å": {"its H to the face's O": 2.99}, "states": {"the surface alone": {"bonded_neighbours_Å": {"O107": "Mo106 1.65", "Cl111": "Mo106 2.28"}, "bader_charges_e": {"O107": -0.65, "Cl111": -0.43}, "gap_eV": {"r²SCAN+rVV10": 2.08, "HSE06-D3(BJ)": 2.87}, "band_edges_from_the_vacuum_eV": {"r²SCAN+rVV10": {"highest_filled": -8.25, "lowest_empty": -6.17}, "HSE06-D3(BJ)": {"highest_filled": -8.84, "lowest_empty": -5.97}}, "dipole_e_Å": 0.27}, "the free molecule": {"bonded_neighbours_Å": {"H112": "H113 0.74", "H113": "H112 0.74"}, "bader_charges_e": {"H112": 0.0, "H113": 0.0}, "homo_lumo_gap_eV": {"r²SCAN+rVV10": 10.91, "HSE06-D3(BJ)": 11.49}}, "the bound molecule": {"bonded_neighbours_Å": {"O107": "Mo106 1.65", "Cl111": "Mo106 2.28", "H112": "H113 0.74", "H113": "H112 0.74"}, "bader_charges_e": {"O107": -0.65, "Cl111": -0.43, "H112": 0.0, "H113": 0.0, "sum over the atoms from the gas": 0.0}, "gap_eV": {"r²SCAN+rVV10": 2.08, "HSE06-D3(BJ)": 2.87}, "dipole_e_Å": 0.28}}, "vibrations": {"method": "r²SCAN+rVV10, harmonic, with imaginary wavenumbers written as negative", "moving_atoms": "H2", "zero_point_energy_less_the_reactants_eV": 0.03, "wavenumbers_per_cm": [4420, 127, 124, 79, 63, 45]}, "positions_Å": "Mo106 12.72 6.67 18.76; O107 13.39 5.62 19.85; Cl111 14.12 8.45 18.97; H112 13.84 7.72 22.37; H113 13.96 6.99 22.45"}, "notes_on_the_binding": ["HSE06-D3(BJ)'s values are less sure, since the program warned of the surface alone and the bound molecule (dispersion reference change)."], "reactions": [{"sort": "transfer of its hydrogen to the fragment's Cl", "equation": "MoOCl₃* + H₂ → MoHOCl₂* + HCl", "reacting_bonds": {"where_the_path's_search_began": "at the grafted Mo, with the molecule's hydrogen going straight to the Cl", "bonds_to_form": ["H113–Cl109", "Mo106–H112"], "bonds_to_break": ["H112–H113"], "bonds_free_to_break_or_stay": ["Mo106–Cl109"]}, "outcome": "One saddle was found on the path.", "doubts": ["Some of these results are doubtful; see the notes after them."], "values": [{"quantity": "barrier, from the bound molecule to the highest saddle", "eV": {"r²SCAN+rVV10": 1.34, "HSE06-D3(BJ)": 1.34, "optB88-vdW": 1.45, "rev-vdW-DF2": 1.37}, "agreement": "The slab's 4 methods with dispersion span 0.11 eV, or 8% of r²SCAN+rVV10's value."}, {"quantity": "energy of the highest saddle, from the reactants apart", "eV": {"r²SCAN+rVV10": 1.31, "HSE06-D3(BJ)": 1.3, "optB88-vdW": 1.42, "rev-vdW-DF2": 1.35}, "agreement": "The slab's 4 methods with dispersion agree on the sign, and span 0.12 eV, or 9% of r²SCAN+rVV10's value."}, {"quantity": "reaction energy with all the products on the surface, from the reactants apart", "eV": {"r²SCAN+rVV10": 0.97, "HSE06-D3(BJ)": 0.79, "optB88-vdW": 1.08, "rev-vdW-DF2": 1.03}, "agreement": "The slab's 4 methods with dispersion agree on the sign, and span 0.29 eV, or 30% of r²SCAN+rVV10's value."}, {"quantity": "reaction energy with the by-product in the gas, from the reactants apart", "eV": {"r²SCAN+rVV10": 0.93, "HSE06-D3(BJ)": 0.56, "optB88-vdW": 0.98, "rev-vdW-DF2": 0.91}, "agreement": "The slab's 4 methods with dispersion agree on the sign, and span 0.42 eV, or 45% of r²SCAN+rVV10's value."}], "notes": ["Where two minima follow each other on the path, the saddle between them wasn't located. They can differ in conformation or in bonding.", "HSE06-D3(BJ)'s values are less sure, since the program warned of the surface before the step, the path's start, the saddle, the path's end and the surface after the step (dispersion reference change)."], "states": [{"state": "the path's start", "is": "a minimum", "energy_eV": 0.0, "lengths_Å": {"H113–Cl109": 7.19, "Mo106–H112": 5.98, "H112–H113": 0.74, "Mo106–Cl109": 2.29}, "bonded_neighbours_Å": {"Mo106": "O107 1.65, O3 1.96, O14 2.43, Cl111 2.28, Cl109 2.29, Cl110 2.30", "Cl109": "Mo106 2.29", "H112": "H113 0.74", "H113": "H112 0.74"}, "bader_charges_e": {"Mo106": 2.53, "Cl109": -0.4, "H112": 0.0, "H113": 0.0, "sum over the atoms from the gas": 0.0}, "gap_eV": {"r²SCAN+rVV10": 2.08, "HSE06-D3(BJ)": 2.86}, "dipole_e_Å": 0.27}, {"state": "intermediate 1", "is": "a minimum", "energy_eV": 1.31, "lengths_Å": {"H113–Cl109": 1.95, "Mo106–H112": 1.93, "H112–H113": 0.83, "Mo106–Cl109": 2.45}, "other_bonds_since_the_reactants": "Mo106–H113 formed"}, {"state": "the saddle", "is": "a saddle", "energy_eV": 1.31, "lengths_Å": {"H113–Cl109": 1.63, "Mo106–H112": 1.81, "H112–H113": 0.94, "Mo106–Cl109": 2.59}, "angles_deg": {"H112–H113–Cl109": 157, "Mo106–Cl109–H113": 50, "H113–H112–Mo106": 86, "Cl109–Mo106–H112": 67}, "imaginary_wavenumber_per_cm": 81, "bonded_neighbours_Å": {"Mo106": "O107 1.65, O3 2.00, O14 2.25, H112 1.81, H113 1.98, Cl110 2.30, Cl111 2.42, Cl109 2.59", "Cl109": "H113 1.63, Mo106 2.59", "H112": "H113 0.94, Mo106 1.81", "H113": "H112 0.94, Cl109 1.63, Mo106 1.98"}, "bader_charges_e": {"Mo106": 2.45, "Cl109": -0.36, "H112": -0.09, "H113": 0.21}, "gap_eV": {"r²SCAN+rVV10": 1.55, "HSE06-D3(BJ)": 2.41}, "dipole_e_Å": 0.14}, {"state": "the path's end", "is": "a minimum", "energy_eV": 0.97, "lengths_Å": {"H113–Cl109": 1.33, "Mo106–H112": 1.68, "H112–H113": 2.46, "Mo106–Cl109": 2.66}, "bonded_neighbours_Å": {"Mo106": "O107 1.65, O3 2.03, O14 2.28, H112 1.68, Cl110 2.30, Cl111 2.45, Cl109 2.66", "Cl109": "H113 1.33, Mo106 2.66", "H112": "Mo106 1.68", "H113": "Cl109 1.33"}, "bader_charges_e": {"Mo106": 2.26, "Cl109": -0.3, "H112": -0.04, "H113": 0.41}, "gap_eV": {"r²SCAN+rVV10": 0.82, "HSE06-D3(BJ)": 1.65}, "dipole_e_Å": -0.15}, {"state": "the surface after the step", "is": "a minimum", "lengths_Å": {"Mo106–H112": 1.7}, "bonded_neighbours_Å": {"Mo106": "O107 1.65, O3 1.95, O14 2.53, H112 1.70, Cl111 2.25, Cl110 2.29", "H112": "Mo106 1.70"}, "bader_charges_e": {"Mo106": 2.39, "H112": -0.2}, "gap_eV": {"r²SCAN+rVV10": 2.1, "HSE06-D3(BJ)": 2.92}, "band_edges_from_the_vacuum_eV": {"r²SCAN+rVV10": {"highest_filled": -7.96, "lowest_empty": -5.85}, "HSE06-D3(BJ)": {"highest_filled": -8.55, "lowest_empty": -5.63}}, "dipole_e_Å": 0.33}, {"state": "the leaving gas", "is": "a molecule of HCl", "lengths_Å": {"H113–Cl109": 1.28}, "bonded_neighbours_Å": {"Cl109": "H113 1.28", "H113": "Cl109 1.28"}, "bader_charges_e": {"Cl109": -0.29, "H113": 0.29}, "homo_lumo_gap_eV": {"r²SCAN+rVV10": 7.77, "HSE06-D3(BJ)": 8.29}}], "vibrations_at_its_top": {"method": "r²SCAN+rVV10, harmonic, with imaginary wavenumbers written as negative", "moving_atoms": "H2Cl3Mo", "zero_point_energy_less_the_reactants_eV": 0.11, "wavenumbers_per_cm": [1951, 1613, 1146, 920, 567, 463, 423, 366, 302, 222, 201, 147, 138, 109, 98, 83, 48, -82]}, "positions_Å": {"the saddle": "Mo106 12.47 7.01 18.89; Cl109 13.63 5.83 16.90; H112 13.96 7.87 18.34; H113 14.05 7.17 17.72", "the surface after the step": "O3 11.30 5.47 18.02; O14 11.75 8.09 17.11; Mo106 13.06 6.27 18.30; O107 13.83 4.92 18.85; Cl110 12.22 7.51 20.03; Cl111 14.79 7.49 17.55; H112 12.92 5.98 16.62"}, "notes_on_the_results": {"doubts": ["Intermediate 1 lies 1.31 eV above the path's start. No path up to it was converged, so a higher saddle may lie there.", "Another proposed path, which might be lower, came to nothing in DFT. It reacted in another way first."]}}, {"sort": "transfer of its hydrogen to the fragment's O", "equation": "MoOCl₃* + H₂ → MoHCl₃(OH)*", "reacting_bonds": {"where_the_path's_search_began": "at the grafted Mo, with the molecule's hydrogen going straight to the O", "bonds_to_form": ["H113–O107", "Mo106–H112"], "bonds_to_break": ["H112–H113"]}, "outcome": "One saddle was found on the path.", "values": [{"quantity": "barrier, from the bound molecule to the highest saddle", "eV": {"r²SCAN+rVV10": 2.2, "HSE06-D3(BJ)": 2.29, "optB88-vdW": 2.27, "rev-vdW-DF2": 2.19, "ωB97M-V": 2.38}, "agreement": "The slab's 5 methods with dispersion span 0.19 eV, or 9% of r²SCAN+rVV10's value."}, {"quantity": "energy of the highest saddle, from the reactants apart", "eV": {"r²SCAN+rVV10": 2.18, "HSE06-D3(BJ)": 2.25, "optB88-vdW": 2.24, "rev-vdW-DF2": 2.17, "ωB97M-V": 2.35}, "agreement": "The slab's 5 methods with dispersion agree on the sign, and span 0.18 eV, or 8% of r²SCAN+rVV10's value."}, {"quantity": "reaction energy with all the products on the surface, from the reactants apart", "eV": {"r²SCAN+rVV10": 1.06, "HSE06-D3(BJ)": 0.99, "optB88-vdW": 1.15, "rev-vdW-DF2": 1.12, "ωB97M-V": 0.94}, "agreement": "The slab's 5 methods with dispersion agree on the sign, and span 0.21 eV, or 20% of r²SCAN+rVV10's value."}], "notes": ["HSE06-D3(BJ)'s values are less sure, since the program warned of the surface before the step, the path's start, the saddle and the path's end (dispersion reference change)."], "states": [{"state": "the saddle", "is": "a saddle", "energy_eV": 2.18, "lengths_Å": {"H113–O107": 1.26, "Mo106–H112": 1.79, "H112–H113": 1.03}, "angles_deg": {"H112–H113–O107": 139, "H113–H112–Mo106": 76}, "imaginary_wavenumber_per_cm": 1635, "bonded_neighbours_Å": {"Mo106": "O107 1.78, O3 1.98, O14 2.33, H112 1.79, H113 1.83, Cl109 2.31, Cl111 2.33, Cl110 2.33", "O107": "H113 1.26, Mo106 1.78", "H112": "Mo106 1.79", "H113": "O107 1.26, Mo106 1.83"}, "bader_charges_e": {"Mo106": 2.44, "O107": -0.78, "H112": -0.18, "H113": 0.39, "sum over the atoms from the gas": 0.21}, "gap_eV": {"r²SCAN+rVV10": 1.91, "HSE06-D3(BJ)": 2.77}, "dipole_e_Å": 0.54}, {"state": "the path's end", "is": "a minimum", "energy_eV": 1.06, "lengths_Å": {"H113–O107": 0.96, "Mo106–H112": 1.63, "H112–H113": 2.03}, "bonded_neighbours_Å": {"Mo106": "H112 1.63, O107 1.87, O3 2.01, O14 2.24, Cl109 2.30, Cl110 2.32, Cl111 2.33", "O107": "H113 0.96, Mo106 1.87", "H112": "Mo106 1.63", "H113": "O107 0.96"}, "bader_charges_e": {"Mo106": 2.35, "O107": -0.99, "H112": -0.08, "H113": 0.61, "sum over the atoms from the gas": 0.53}, "gap_eV": {"r²SCAN+rVV10": 1.58, "HSE06-D3(BJ)": 2.49}, "dipole_e_Å": 0.64}]}], "rates": {"about": "Rates are by transition-state theory, from each named method's energies on r²SCAN+rVV10's structures, with a value for each temperature. The spread is the range of the methods' logarithms. rev-vdW-DF2 and optB88-vdW are close kin, so their agreement shows little. Gases are ideal, with their translation, rigid rotation, symmetry number and spin. Calculated vibrations are r²SCAN+rVV10's harmonic ones, of the whole molecule and of the surface's light atoms that it engages. A small imaginary one counts as real, and any under 50 cm⁻¹ is raised to that. Estimated vibrations come from a rule of ours, which turns a gas's rigid motions into soft vibrations and is fitted to calculated ones, so their prefactors are only typical ones. On 919 calculated states, most of them outside that fit, it misses the free energy's thermal part by 12% on average (about 13-fold in a rate at 280 °C), and by far more with bulky ligands, so it's shifted to match a like calculated state where there is one. Where H₂ meets a precursor's fragment, the estimate for a top or an added product is instead the median of the like calculated ones, which misses those by 7% on average. Every site is taken to cover 0.2 nm², to match the calculated one, to ignore its neighbours and to trap each molecule that strikes it while it's empty. Desorption follows from that by detailed balance. “At once” marks a constant over kT/h, about 10¹³ s⁻¹, where this theory fails and no spread is given. A reaction's rate is how fast an unreacted site is converted for good, if that were its only reaction. A product can fall back until its by-product leaves, or until a further step uses it up, which is assumed to take a second. Only the time that a site spends unreacted is counted, so a rate can exceed that step's. The rate includes the wait for a molecule, so it can't exceed the collisions, and methods that all reach that limit may still differ on the barrier. Tunnelling, other conformers and a weakly bound molecule's free gliding are left out, so the spread isn't the whole error. These are single steps on an ideal face, and not rates of growth.", "celsius": [150, 250, 350, 450], "log10_collisions_with_a_site_per_second": [5.3, 5.2, 5.2, 5.1], "the_whole_molecule": {"vibrations": "calculated", "entropy_of_adsorption_J_per_mol_K_at_250_C_and_1_bar": -44, "desorption": {"log10_prefactor_per_second_at_250_C": 11.3, "log10_rate_constant_per_second": {"r²SCAN+rVV10": [12.1, 11.9, 11.8, 11.7], "rev-vdW-DF2": [12.0, 11.9, 11.8, 11.7], "optB88-vdW": [12.0, 11.8, 11.7, 11.6], "HSE06-D3(BJ)": [11.9, 11.8, 11.7, 11.6], "ωB97M-V": [12.0, 11.9, 11.7, 11.7], "spread": [0.2, 0.1, 0.1, 0.1]}}, "log10_share_of_sites_taken_if_it_did_not_react": {"r²SCAN+rVV10": [-6.8, -6.7, -6.6, -6.6], "rev-vdW-DF2": [-6.8, -6.7, -6.6, -6.5], "optB88-vdW": [-6.7, -6.6, -6.6, -6.5], "HSE06-D3(BJ)": [-6.6, -6.6, -6.5, -6.4], "ωB97M-V": [-6.7, -6.6, -6.6, -6.5], "spread": [0.2, 0.1, 0.1, 0.2]}}, "reactions": [{"equation": "MoOCl₃* + H₂ → MoHOCl₂* + HCl", "vibrations": "calculated", "over_its_transition_state_from_the_bound_molecule": {"log10_prefactor_per_second_at_250_C": 8.7, "arrhenius_activation_energy_eV_at_250_C": {"r²SCAN+rVV10": 1.31, "rev-vdW-DF2": 1.34, "optB88-vdW": 1.42, "HSE06-D3(BJ)": 1.31}, "log10_rate_constant_per_second": {"r²SCAN+rVV10": [-6.9, -3.9, -1.9, -0.4], "rev-vdW-DF2": [-7.3, -4.2, -2.2, -0.7], "optB88-vdW": [-8.2, -5.0, -2.8, -1.2], "HSE06-D3(BJ)": [-6.9, -3.9, -1.9, -0.4], "spread": [1.3, 0.9, 0.8]}}, "log10_reverse_rate_constant_per_second": {"r²SCAN+rVV10": [8.6, 9.4, 9.9, 10.2], "rev-vdW-DF2": [9.0, 9.7, 10.1, 10.4], "optB88-vdW": [8.7, 9.4, 9.9, 10.3], "HSE06-D3(BJ)": [6.7, 7.8, 8.6, 9.1], "spread": [2.3, 1.9, 1.5, 1.3]}, "log10_chance_that_a_colliding_molecule_reacts_before_it_leaves": {"r²SCAN+rVV10": [-18.9, -15.8, -13.7, -12.1], "rev-vdW-DF2": [-19.3, -16.1, -14.0, -12.4], "optB88-vdW": [-20.2, -16.8, -14.5, -12.9], "HSE06-D3(BJ)": [-18.8, -15.7, -13.6, -12.0], "spread": [1.4, 0.9, 0.9]}, "log10_rate_per_site_per_second_if_it_were_the_only_reaction": {"r²SCAN+rVV10": [-13.7, -10.6, -8.5, -7.0], "rev-vdW-DF2": [-14.1, -10.9, -8.8, -7.2], "optB88-vdW": [-14.9, -11.6, -9.3, -7.7], "HSE06-D3(BJ)": [-13.5, -10.5, -8.4, -6.9], "spread": [1.4, 0.9, 0.8]}}, {"equation": "MoOCl₃* + H₂ → MoHCl₃(OH)*", "note": "By r²SCAN+rVV10 at 150 °C its product mostly falls back, so its rate rests on the assumed further step, and would be higher if that is quicker.", "vibrations": "calculated and estimated", "over_its_transition_state_from_the_bound_molecule": {"log10_prefactor_per_second_at_250_C": 8.8, "log10_rate_constant_per_second": {"r²SCAN+rVV10": [-17.1, -12.2, -8.8, -6.4], "rev-vdW-DF2": [-17.0, -12.0, -8.7, -6.3], "optB88-vdW": [-17.9, -12.8, -9.3, -6.8], "HSE06-D3(BJ)": [-18.2, -13.0, -9.5, -7.0], "ωB97M-V": [-19.2, -13.8, -10.2, -7.6], "spread": [2.2, 1.8, 1.5, 1.3]}}, "log10_rate_per_site_per_second_if_it_were_the_only_reaction": {"r²SCAN+rVV10": [-25.0, -22.2, -20.3, -19.0], "rev-vdW-DF2": [-25.6, -22.7, -20.8, -19.4], "optB88-vdW": [-26.0, -23.0, -21.0, -19.6], "HSE06-D3(BJ)": [-24.9, -21.5, -19.8, -18.5], "ωB97M-V": [-25.9, -21.2, -19.4, -18.2], "spread": [1.8, 1.6, 1.4]}}]}, "notes_on_the_results": {"doubts": ["D3's coefficients for Mo switch near these structures, by a step of about 0.17 eV for each such atom, so HSE06-D3(BJ)'s values are less sure."]}, "run_times": ["r²SCAN+rVV10 relaxation, with the learned potential PET-MAD choosing the steps, 10 runs (111 to 113 atoms): 80 to 846 s each on 16 vCPUs (AMD EPYC, Intel Xeon).", "r²SCAN+rVV10 single point, with a search for lower electronic states, 17 runs (111 to 113 atoms): 173 to 661 s each on 16 vCPUs (AMD EPYC, Intel Xeon).", "r²SCAN+rVV10 relaxation of a molecule in the DFT code, with the learned potential PET-MAD choosing the steps, 2 runs (2 atoms): 13 to 52 s each on 8 vCPUs (AMD EPYC, Intel Xeon).", "r²SCAN+rVV10 single point of a molecule in the DFT code, with a search for lower electronic states, 2 runs (2 atoms): 18 to 46 s each on 8 vCPUs (AMD EPYC, Intel Xeon).", "search for the step's paths with the learned potential PET-MAD and D3(BJ), 2 runs (113 atoms): 2,633 to 3,092 s each on 16 vCPUs (AMD EPYC).", "first guesses at the step's saddles with the learned potential PET-MAD and D3(BJ), 2 runs (113 atoms): 360 to 362 s each on 16 vCPUs (AMD EPYC).", "searches for saddles and their ends with a learned potential, and not DFT, 6 runs (113 atoms): 9 to 144 s each on one shared H100.", "turning groups about their bonds, with no energies, 2 runs: 3 to 4 s each on 4 vCPUs (AMD EPYC).", "checks of the proposed structures with the learned potential PET-MAD and D3(BJ), 2 runs (113 atoms): 215 to 483 s each on 8 vCPUs (AMD EPYC, Intel Xeon).", "r²SCAN+rVV10 search for saddles and their ends in the DFT code, with the learned potential PET-MAD choosing the steps, 2 runs (113 atoms): 5,119 to 8,812 s each on 32 vCPUs (AMD EPYC).", "anneals by molecular dynamics, and relaxations with a learned potential, and not DFT, 2 runs (111 to 113 atoms): 67 to 73 s each on one shared H100.", "rev-vdW-DF2 single point of a molecule in the DFT code, with a search for lower electronic states, 2 runs (2 atoms): 10 to 39 s each on 8 vCPUs (AMD EPYC, Intel Xeon).", "optB88-vdW single point of a molecule in the DFT code, with a search for lower electronic states, 2 runs (2 atoms): 10 to 39 s each on 8 vCPUs (AMD EPYC, Intel Xeon).", "HSE06-D3(BJ) single point of a molecule in the DFT code, with a search for lower electronic states, 2 runs (2 atoms): 9 to 39 s each on 8 vCPUs (AMD EPYC, Intel Xeon).", "rev-vdW-DF2 single point, with a search for lower electronic states, 2 runs (111 atoms): 101 to 134 s each on 16 vCPUs (AMD EPYC, Intel Xeon).", "optB88-vdW single point, with a search for lower electronic states, 2 runs (111 atoms): 125 to 200 s each on 16 vCPUs (AMD EPYC, Intel Xeon).", "HSE06-D3(BJ) single point, with a search for lower electronic states, 2 runs (111 atoms): 1,226 to 1,469 s each on 16 vCPUs (Intel Xeon).", "rev-vdW-DF2 single points on 4 structures in the DFT code, with a search for lower electronic states (113 atoms): 183 s on 16 vCPUs (AMD EPYC).", "optB88-vdW single points on 4 structures in the DFT code, with a search for lower electronic states (113 atoms): 268 s on 16 vCPUs (AMD EPYC).", "HSE06-D3(BJ) single points on 4 structures in the DFT code, with a search for lower electronic states (113 atoms): 1,796 s on 16 vCPUs (AMD EPYC).", "ωB97M-V single point of a molecule in the DFT code, with a search for lower electronic states (2 atoms): 25 s on 8 vCPUs (AMD EPYC).", "ωB97M-V single point, with a search for lower electronic states (111 atoms): 2,098 s on 16 vCPUs (AMD EPYC).", "rev-vdW-DF2 single points on 3 structures in the DFT code, with a search for lower electronic states (113 atoms): 221 s on 16 vCPUs (Intel Xeon).", "optB88-vdW single points on 3 structures in the DFT code, with a search for lower electronic states (113 atoms): 469 s on 16 vCPUs (Intel Xeon).", "HSE06-D3(BJ) single points on 3 structures in the DFT code, with a search for lower electronic states (113 atoms): 1,463 s on 16 vCPUs (AMD EPYC).", "ωB97M-V single points on 3 structures in the DFT code, with a search for lower electronic states (113 atoms): 8,821 s on 16 vCPUs (AMD EPYC).", "r²SCAN+rVV10 force constants by finite differences in the DFT code, 7 runs (111 to 113 atoms): 160 to 920 s each on 16 vCPUs (AMD EPYC, Intel Xeon).", "r²SCAN+rVV10 force constants by finite differences in the DFT code, 2 runs (2 atoms): 25 to 61 s each on 8 vCPUs (AMD EPYC, Intel Xeon)."]}